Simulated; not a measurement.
{"formula": "Zr2Ti2GeSi", "space_group": "P4mm", "property": "Bader charges", "method": {"name": "r²SCAN, with Bader's analysis of the density", "program": "our DFT code", "known_error": "In our tests on over 100 crystals, our DFT code's and VASP's mean charges of an element differed by 0.01 e in the median, and by about 0.3 e at most, in perchlorates, where our DFT code's match a calculation with all the electrons."}, "notes": ["A Bader charge is not an oxidation state: in a salt it's usually smaller, and in an alloy it also counts how the atoms share the space.", "Our own script averages the atoms' charges, and gives any maximum of the density on a bond between two like atoms of a non-metal or metalloid to those atoms.", "Electrons between the atoms, as in an electride, count as an atom's unless the density has a maximum there.", "The remaining notes are on the crystal's structure and ground state.", "r²SCAN can give a metal moments that are too large, or that the real one lacks, and can choose the wrong order."], "caution": "The crystal's structure or ground state is in some doubt; see the notes after the results.", "structure": {"cell": {"a": 3.823, "c": 7.384}, "sites": [["Zr", "1a", 0, 0, 0], ["Zr", "1b", 0.5, 0.5, 0.2823], ["Ti", "2c", 0.5, 0, 0.6472], ["Ge", "1a", 0, 0, 0.3857], ["Si", "1b", 0.5, 0.5, 0.9016]], "relaxed_in": "r²SCAN", "starting_structure": "a calculated one from the Open Quantum Materials Database"}, "values": {"mean_charges_e": {"Zr": 1.31, "Ti": 0.79, "Ge": -2.05, "Si": -2.16}, "mean_basin_volumes_Å3": {"Zr": 16.2, "Ti": 12.8, "Ge": 25.0, "Si": 24.8}}, "ground_state": {"method": "r²SCAN", "program": "our DFT code", "energy_above_hull_meV_per_atom": 16, "magnetic_order": "ferromagnetic", "kind_of_order_is_decided_in_this_method": false}, "notes_on_the_results": {"notes": ["The remaining notes are on the crystal's structure and ground state.", "The magnetic order is undecided, since the lowest states are too close to rank with confidence."]}, "run_times": {"this_property": ["Our DFT code, r²SCAN single point with Bader charges (6 atoms, 800 k-points, spin-polarised): 70 s on 4 vCPUs (AMD EPYC)."]}}